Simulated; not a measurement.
{"formula": "Al2W3O12", "space_group": "Pbcn", "property": "orbital make-up of the electronic states", "method": {"name": "r²SCAN, with Löwdin's projections of the states", "program": "our DFT code", "known_error": "In our tests on 61 crystals, our DFT code and VASP agreed within 0.05 eV on a centre and 1 point on a share nine times in ten, but another choice of orbitals often changes a share by 10 to 60% of itself, and typically moves a centre by 0.1 eV, or by 0.3 for an early metal's d and 0.7 for a metal's p."}, "notes": ["Our DFT code projects the states on free atoms' orbitals, made orthogonal by Löwdin's method, and our own script averages over energy, so counts and shares are approximate.", "A shell's centre is the mean energy of the middle 80% of its filled states, over all its element's atoms, and its marks are the means around their 10% and 90% points. Its count includes its share of the bonds, so a formally empty shell has one too.", "What a shell has below the lowest energy that is counted, as in the 2s bands of N, O and F, is left out, so its count can be short.", "Energies are from the valence-band top, and states are counted down to −12 eV. A shell may have gaps between its marks, so its centre is a mean and needn't be a level. Weight in a distant band can pull a mark far out, and the centre too.", "The shares of the highest filled and the lowest empty state are means over any states that are degenerate with them. Those within 0.3 eV can differ, since a flatter band nearby can outweigh that state.", "The rest of the states lies in shells that aren't named, such as most elements' outer s, or in no orbital, as between the atoms. Most metals' empty p shells aren't projected on, so their neighbours' counts and shares take in part of that weight.", "These states are calculated without spin–orbit coupling, which would split W 5d.", "The remaining notes are on the crystal's structure and ground state.", "In a wide-gap oxide of Ti, V, Nb, Ta, Mo or W, the gap in r²SCAN is typically 0 to 15% below the measured edge of absorption, by our tests."], "values": {"filled_shells": {"Al 3p": {"electrons_per_atom": 0.6, "centre_eV": -4.46, "lower_mark_eV": -5.0, "upper_mark_eV": -2.3}, "W 5d": {"electrons_per_atom": 3.2, "centre_eV": -3.77, "lower_mark_eV": -5.2, "upper_mark_eV": -2.4}, "O 2p": {"electrons_per_atom": 4.9, "centre_eV": -2.28, "lower_mark_eV": -4.9, "upper_mark_eV": -0.4}}, "shares_within_0.3_eV_of_the_valence_band_top_percent": {"O 2p": 98, "W 5d": 1, "the rest": 1}, "shares_within_0.3_eV_of_the_conduction_band_bottom_percent": {"W 5d": 60, "O 2p": 31, "Al 3p": 2, "the rest": 7}, "shares_of_the_highest_filled_state_percent": {"O 2p": 99, "the rest": 1}, "shares_of_the_lowest_empty_state_percent": {"W 5d": 61, "O 2p": 29, "Al 3p": 2, "the rest": 8}}, "structure": {"cell": {"a": 12.607, "b": 9.075, "c": 9.158}, "sites": [["Al", "8d", 0.1195, 0.2502, 0.0346], ["W", "4c", 0, 0.5239, 0.25], ["W", "8d", 0.1448, 0.1029, 0.3805], ["O", "8d", 0.0208, 0.1815, 0.4263], ["O", "8d", 0.0642, 0.3652, 0.8818], ["O", "8d", 0.0961, 0.4099, 0.1651], ["O", "8d", 0.1394, 0.0902, 0.9076], ["O", "8d", 0.1703, 0.1369, 0.193], ["O", "8d", 0.2444, 0.1818, 0.4922]], "relaxed_in": "r²SCAN", "starting_structure": "a calculated one from the Materials Project"}, "ground_state": {"method": "r²SCAN", "program": "our DFT code", "energy_above_hull_meV_per_atom": 12, "magnetic_order": "none"}, "notes_on_the_results": {"notes": ["The remaining notes are on the crystal's structure and ground state.", "The crystal's relaxation began in space group P2_1/c with 68 atoms in the primitive cell, and ended within 0.03 Å of the higher symmetry of space group Pbcn."]}, "run_times": {"this_property": ["Our DFT code, r²SCAN single point with density of states (68 atoms, 3×3×3 k-mesh, 180-point k-mesh for the density of states): 5.8 min on 16 vCPUs (AMD EPYC)."]}}